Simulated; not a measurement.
{"material": "amorphous SiO₂/largely crystalline HfO₂ with an oxide layer of 75% Al and 25% Ce", "family": "dipole layers between amorphous silica and largely crystalline hafnia", "design": {"dopant": "Al", "codopant": "Ce", "share": 25}, "added_cations_1e14_per_cm2": {"Al": 5.44, "Ce": 1.81}, "method": "Learned potentials made this structure. NEP89 quenched the two films, and PET-MAD relaxed them, and then, with every mass set to 25 u, melted the middle of the stack at 5000 K, held it at 3200 K for 4.5 ps, cooled it to 1400 K in 9 ps and then to 100 K, and relaxed it. r²SCAN at 500 eV (PAW, Γ point, dipole correction) then relaxed it for up to 12 steps, towards 0.12 eV/Å. Atoms tagged 0 stayed where the potentials put them, and those tagged 2 moved as one body. The undoped stacks' and crystalline oxides' values were calculated beforehand in the DFT code, with the same PAW files. A threshold shift is the vacuum step of a blank, which is the same stack with a layer of HfO₂, less this stack's.", "check_against_measurements": "This method missed its check: for six elements, differences between mean shifts were 0.32 V off, where 0.25 was allowed and predicting no change gives 0.44. That supports a large change's direction, and not its size. The other quantities are unchecked. Measured with Al alone, in other stacks: +40 mV for each 10¹⁴/cm² (Suarez-Segovia et al., IEEE Electron Device Letters), and +0.12 V for 0.56 nm of its oxide (Zheng et al., IEEE Transactions on Electron Devices, 2022). No measured shift was compared for Ce.", "limits": "There is no silicon channel, gate metal or fixed charge, and the layer was put at the interface by hand. The potentials have no explicit long-range electrostatics. PET-MAD's energies favour large dipoles more than r²SCAN's do, so it probably exaggerates differences between layers. The slab's free faces can set its gap. The melt's height is fixed by an assumed volume for each oxide, which the added thickness mostly repeats.", "note": "This is one small glass. Its step scatters from glass to glass by 0.6 to 1.2 V, depending on the layer, so only the mean of many is a prediction. A state's shares are as the DFT code divides it among the atoms, and another division would give other shares.", "zero_of_the_shifts": "The blank only adds HfO₂ to HfO₂, which should shift nothing, yet its vacuum step lies 0.26 ± 0.05 V from that of the stack with no layer, for an unknown cause. So the zero of these shifts is unsure by about that much, and those from the blank were mostly more negative than the measured ones. This layer's mean shift is negative from the blank and positive from the stack with no layer, so the calculation doesn't show which way it moves a threshold.", "threshold_shift_of_all_cells_V": {"mean": -0.021, "standard_error": 0.073, "cells": 122, "mean_from_the_stack_with_no_layer": 0.248}, "r2SCAN": {"vacuum_step_hafnia_less_silica_eV": -2.005, "slab_gap_eV": 1.939, "highest_filled_state_shares": {"Si": 0.03, "O": 0.95, "Hf": 0.01, "Ce": 0.01, "Al": 0.01}, "lowest_empty_state_shares": {"Si": 0.0, "O": 0.03, "Hf": 0.0, "Ce": 0.96, "Al": 0.0}, "threshold_shift_V": 0.632, "largest_force_left_eV_per_angstrom": 0.114, "dopants": {"Al": {"effective_coordination_number": 4.38, "oxygen_bond_angstrom": 1.823, "share_of_its_oxygens_on_Si": 0.43, "share_of_its_oxygens_on_Hf": 0.67}, "Ce": {"effective_coordination_number": 3.25, "oxygen_bond_angstrom": 2.107, "share_of_its_oxygens_on_Si": 0.4, "share_of_its_oxygens_on_Hf": 0.4}}, "Si_O_Si_bridges": 41, "oxygens_on_one_Si": 14, "O_O_bonds": 0}, "structure_from_the_learned_potentials": {"cell_angstrom": [10.5, 10.5, 29.0], "elements": "Si Si Si O Si O Si O O O O Si Si Si Si O O Si O Si Si O O Si O Si O O Si O O Si O Si O Si Si O Si Si Si O O O O O O O O Si O O O O Si O O O O O O O O O O O O O O O O O O Hf Hf O O O O O O O O O Hf O O O O O O O O Hf O O O Hf O Hf O O Hf O Hf Hf Hf O O O Hf O O Hf Hf O O Hf O O Hf Hf O O O Hf Hf O O Hf Hf O Hf O O O O Hf Hf O O Hf O O Ce O Al O O Al O O O Al Al O O O Ce O O O Al Al O", "tags": "101111000111011101011101101001101000010001110000010101001001000001010111211112112111222122212111221211221122222222112222112121111211212112121221111111111111111111111", "positions_angstrom": [[2.959, 5.762, 11.532], [4.583, 10.281, 6.383], [8.262, 3.785, 14.443], [8.585, 3.227, 12.906], [7.315, 9.042, 15.227], [8.646, 3.949, 10.259], [7.96, 3.932, 8.769], [3.571, 0.845, 5.626], [2.392, 4.998, 7.888], [2.426, 1.435, 12.609], [5.965, 6.945, 9.937], [7.206, 7.555, 10.807], [2.43, 1.911, 6.142], [2.902, 0.065, 11.691], [5.603, 2.198, 10.52], [2.993, 0.616, 10.134], [4.439, 0.126, 7.986], [3.372, 2.809, 12.505], [9.932, 1.533, 7.642], [7.867, 4.01, 11.666], [7.595, 0.127, 10.904], [4.211, 6.175, 12.444], [4.771, 2.489, 9.164], [0.887, 8.083, 12.176], [6.283, 0.796, 10.205], [3.667, 1.329, 8.788], [3.142, 6.209, 9.979], [2.744, 3.464, 5.714], [8.448, 7.494, 6.94], [7.565, 9.086, 10.443], [1.717, 9.51, 12.175], [3.612, 7.319, 6.671], [9.752, 0.848, 17.565], [7.721, 10.218, 6.202], [0.664, 5.128, 6.022], [2.115, 6.365, 8.719], [6.062, 6.389, 8.409], [7.461, 0.507, 12.455], [2.249, 4.91, 6.263], [8.604, 1.15, 8.495], [9.87, 1.815, 6.038], [6.452, 3.404, 11.112], [10.472, 8.289, 10.837], [8.536, 6.719, 10.358], [9.361, 3.34, 5.701], [0.924, 1.578, 5.573], [7.606, 2.42, 8.31], [9.434, 7.773, 8.218], [8.337, 8.736, 5.9], [9.892, 7.292, 9.685], [4.711, 6.505, 7.549], [4.605, 1.988, 11.788], [7.852, 10.403, 7.815], [0.166, 7.826, 13.606], [9.651, 4.77, 6.444], [9.295, 4.494, 8.017], [0.631, 6.309, 9.35], [6.132, 10.405, 5.857], [3.072, 6.178, 5.614], [4.081, 3.312, 13.862], [4.128, 8.732, 6.084], [7.008, 7.414, 7.634], [8.808, 6.131, 6.11], [6.715, 4.896, 8.399], [2.352, 7.602, 7.68], [1.911, 2.275, 16.319], [8.712, 0.802, 5.459], [1.717, 6.681, 12.038], [2.51, 1.845, 7.77], [8.85, 0.806, 10.064], [7.531, 5.422, 12.278], [0.211, 0.405, 15.016], [8.669, 1.813, 23.468], [3.328, 7.089, 19.415], [5.847, 1.692, 17.886], [4.017, 7.497, 17.558], [4.392, 3.058, 17.55], [8.639, 3.564, 21.514], [9.564, 5.398, 19.748], [6.753, 7.69, 12.361], [0.985, 8.799, 23.541], [4.579, 10.44, 17.952], [4.642, 1.788, 19.851], [1.476, 6.678, 18.485], [4.794, 5.301, 21.998], [8.673, 8.805, 23.477], [8.636, 0.052, 21.522], [3.998, 0.59, 14.82], [5.914, 3.554, 21.701], [3.424, 1.806, 23.48], [8.642, 7.063, 21.512], [2.436, 4.444, 17.925], [0.669, 7.058, 21.712], [10.07, 7.054, 15.352], [3.733, 5.03, 15.616], [9.56, 7.448, 17.431], [3.425, 8.796, 23.468], [7.383, 7.054, 23.094], [7.258, 2.966, 18.615], [10.049, 5.309, 21.999], [5.814, 6.379, 14.394], [7.506, 8.881, 19.767], [7.378, 3.559, 23.094], [3.39, 7.035, 21.52], [8.493, 7.156, 19.275], [3.152, 0.104, 19.305], [10.049, 8.804, 22.011], [3.384, 0.058, 21.523], [3.385, 3.546, 21.514], [3.423, 5.292, 23.474], [10.05, 1.807, 22.006], [0.982, 1.807, 23.536], [0.98, 5.307, 23.532], [7.381, 0.056, 23.102], [4.832, 8.021, 13.198], [6.835, 8.561, 16.646], [0.662, 3.557, 21.715], [2.134, 0.052, 23.111], [6.234, 8.802, 23.526], [0.663, 0.054, 21.728], [8.94, 3.498, 19.347], [5.998, 8.776, 18.371], [6.228, 5.305, 23.523], [1.227, 8.246, 16.128], [8.67, 5.313, 23.465], [0.78, 8.622, 18.1], [3.497, 3.452, 19.374], [3.384, 8.0, 14.597], [2.071, 1.945, 19.211], [2.133, 7.049, 23.105], [8.721, 0.042, 19.354], [9.71, 1.756, 19.959], [4.793, 1.806, 22.004], [9.962, 8.92, 19.668], [6.231, 1.812, 23.527], [6.751, 6.792, 18.661], [4.597, 8.69, 19.919], [4.801, 8.8, 22.001], [2.87, 6.858, 16.058], [5.908, 0.056, 21.717], [1.684, 10.472, 17.725], [2.133, 3.553, 23.103], [5.915, 7.051, 21.703], [4.243, 5.301, 19.871], [2.148, 0.089, 15.148], [2.758, 4.105, 11.71], [5.083, 4.76, 14.392], [8.072, 10.455, 15.217], [6.607, 3.789, 14.486], [9.279, 1.054, 15.811], [4.207, 9.694, 12.158], [10.475, 3.543, 18.004], [2.15, 8.824, 19.586], [0.83, 5.108, 17.748], [3.091, 3.575, 16.467], [6.004, 9.302, 14.309], [6.176, 1.612, 15.98], [8.904, 2.724, 15.451], [6.042, 1.16, 14.026], [0.928, 5.676, 16.042], [8.232, 7.824, 14.628], [8.738, 5.38, 14.663], [0.907, 1.797, 17.782], [7.431, 6.472, 13.669], [7.101, 0.178, 18.292]]}, "structure_after_r2SCAN": {"cell_angstrom": [10.5, 10.5, 29.0], "elements": "Si Si Si O Si O Si O O O O Si Si Si Si O O Si O Si Si O O Si O Si O O Si O O Si O Si O Si Si O Si Si Si O O O O O O O O Si O O O O Si O O O O O O O O O O O O O O O O O O Hf Hf O O O O O O O O O Hf O O O O O O O O Hf O O O Hf O Hf O O Hf O Hf Hf Hf O O O Hf O O Hf Hf O O Hf O O Hf Hf O O O Hf Hf O O Hf Hf O Hf O O O O Hf Hf O O Hf O O Ce O Al O O Al O O O Al Al O O O Ce O O O Al Al O", "tags": "101111000111011101011101101001101000010001110000010101001001000001010111211112112111222122212111221211221122222222112222112121111211212112121221111111111111111111111", "positions_angstrom": [[2.905, 5.778, 11.536], [4.583, 10.281, 6.383], [8.04, 3.988, 14.427], [8.493, 3.395, 12.943], [7.141, 9.222, 15.164], [8.576, 3.996, 10.279], [7.96, 3.932, 8.769], [3.571, 0.845, 5.626], [2.392, 4.998, 7.888], [2.288, 1.511, 12.532], [5.958, 6.967, 9.925], [7.187, 7.609, 10.789], [2.43, 1.911, 6.142], [2.798, 0.133, 11.653], [5.552, 2.236, 10.548], [2.926, 0.654, 10.102], [4.439, 0.126, 7.986], [3.222, 2.881, 12.466], [9.932, 1.533, 7.642], [7.782, 4.121, 11.671], [7.585, 0.176, 10.933], [4.164, 6.038, 12.539], [4.771, 2.489, 9.164], [0.849, 8.165, 12.149], [6.242, 0.831, 10.278], [3.667, 1.329, 8.788], [3.141, 6.242, 9.998], [2.744, 3.464, 5.714], [8.448, 7.494, 6.94], [7.57, 9.141, 10.44], [1.608, 9.619, 12.186], [3.612, 7.319, 6.671], [9.627, 1.084, 17.49], [7.721, 10.218, 6.202], [0.664, 5.128, 6.022], [2.115, 6.365, 8.719], [6.062, 6.389, 8.409], [7.455, 0.581, 12.479], [2.249, 4.91, 6.263], [8.604, 1.15, 8.495], [9.87, 1.815, 6.038], [6.382, 3.436, 11.178], [10.497, 8.332, 10.777], [8.536, 6.774, 10.375], [9.361, 3.34, 5.701], [0.924, 1.578, 5.573], [7.606, 2.42, 8.31], [9.434, 7.773, 8.218], [8.337, 8.736, 5.9], [9.895, 7.3, 9.676], [4.711, 6.505, 7.549], [4.49, 2.075, 11.777], [7.852, 10.403, 7.815], [0.049, 7.905, 13.527], [9.651, 4.77, 6.444], [9.295, 4.494, 8.017], [0.632, 6.301, 9.361], [6.132, 10.405, 5.857], [3.072, 6.178, 5.614], [3.872, 3.438, 13.826], [4.128, 8.732, 6.084], [7.008, 7.414, 7.634], [8.808, 6.131, 6.11], [6.715, 4.896, 8.399], [2.352, 7.602, 7.68], [1.789, 2.523, 16.223], [8.712, 0.802, 5.459], [1.773, 6.816, 12.068], [2.51, 1.845, 7.77], [8.828, 0.846, 10.072], [7.422, 5.555, 12.234], [0.038, 0.735, 14.897], [8.473, 2.12, 23.372], [3.13, 7.374, 19.323], [5.684, 1.94, 17.787], [3.818, 7.75, 17.471], [4.253, 3.334, 17.443], [8.443, 3.871, 21.418], [9.384, 5.686, 19.66], [6.653, 7.804, 12.314], [0.789, 9.106, 23.446], [4.412, 10.72, 17.863], [4.48, 2.08, 19.755], [1.277, 6.937, 18.422], [4.598, 5.608, 21.902], [8.477, 9.113, 23.382], [8.44, 0.36, 21.426], [3.861, 0.73, 14.622], [5.718, 3.862, 21.606], [3.228, 2.113, 23.384], [8.446, 7.371, 21.416], [2.307, 4.724, 17.784], [0.473, 7.365, 21.616], [9.899, 7.286, 15.302], [3.539, 5.282, 15.446], [9.371, 7.774, 17.35], [3.229, 9.104, 23.372], [7.187, 7.362, 22.998], [7.114, 3.158, 18.568], [9.853, 5.617, 21.903], [5.701, 6.601, 14.37], [7.326, 9.18, 19.672], [7.182, 3.866, 22.998], [3.194, 7.342, 21.424], [8.317, 7.453, 19.195], [2.983, 0.38, 19.212], [9.853, 9.112, 21.915], [3.188, 0.365, 21.427], [3.189, 3.853, 21.418], [3.227, 5.6, 23.378], [9.854, 2.114, 21.91], [0.786, 2.115, 23.44], [0.784, 5.614, 23.436], [7.185, 0.364, 23.006], [4.75, 8.143, 13.172], [6.56, 8.707, 16.533], [0.466, 3.864, 21.62], [1.938, 0.36, 23.015], [6.038, 9.11, 23.43], [0.467, 0.362, 21.632], [8.777, 3.775, 19.257], [5.822, 9.045, 18.277], [6.032, 5.613, 23.427], [1.06, 8.499, 16.044], [8.474, 5.621, 23.369], [0.6, 8.917, 18.009], [3.348, 3.742, 19.253], [3.241, 8.145, 14.49], [1.916, 2.235, 19.112], [1.937, 7.356, 23.009], [8.535, 0.342, 19.25], [9.542, 2.049, 19.87], [4.597, 2.114, 21.908], [9.785, 9.242, 19.582], [6.035, 2.119, 23.431], [6.577, 7.06, 18.62], [4.406, 8.986, 19.819], [4.605, 9.108, 21.905], [2.692, 7.072, 15.975], [5.712, 0.363, 21.621], [1.545, 10.743, 17.627], [1.937, 3.86, 23.007], [5.719, 7.358, 21.607], [4.052, 5.597, 19.784], [1.976, 0.341, 15.049], [2.597, 4.148, 11.634], [4.843, 5.029, 14.127], [7.891, 10.631, 15.258], [6.391, 4.016, 14.333], [9.1, 1.272, 15.75], [4.095, 9.741, 12.068], [10.335, 3.8, 17.929], [1.962, 9.108, 19.494], [0.686, 5.356, 17.671], [2.972, 3.826, 16.319], [5.865, 9.484, 14.196], [5.968, 1.863, 15.88], [8.614, 2.928, 15.481], [5.893, 1.345, 13.941], [0.743, 5.913, 15.978], [8.09, 8.036, 14.562], [8.551, 5.57, 14.66], [0.774, 2.064, 17.673], [7.31, 6.623, 13.638], [6.952, 0.409, 18.11]]}, "run_times": ["melt and quench of 2 cells with the learned potential PET-MAD, 64 runs (165 atoms): 2,062 to 5,563 s each on 4 vCPUs (AMD EPYC, Intel Xeon).", "r²SCAN relaxation, 128 runs (165 atoms): 349 to 7,947 s each on 16 vCPUs (AMD EPYC, Intel Xeon).", "HSE06 single point, 4 runs (165 atoms): 695 to 924 s each on 16 vCPUs (AMD EPYC)."]}